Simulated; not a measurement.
{"formula": "HgAl2Te4", "space_group": "I-4", "property": "surface energy and band edges", "of": {"face": "(1 0 0)", "termination": "Te, with half a plane of Te at 0.18 Å and HgAl2 at 1.70 Å beneath it as cut"}, "method": {"name": "r²SCAN+rVV10 on a slab, with HSE06 for the band edges that are marked so", "program": "dft", "known_error": "In our tests on ten faces, ionisation energies were on average 0.4 eV off in HSE06 and 0.8 in r²SCAN, and up to 1.1 and 1.7 too low (MgO), and seven faces' affinities 0.3 and 0.4 eV off on average, and up to 0.9 and 1.2; the surface energy is untested."}, "notes": ["The band edges are the crystal's own, and leave out the face's states in the gap.", "The cut isn't flat, but goes round some atoms.", "The cut breaks 2.7 Al–Te (2.63 Å) and 2.7 Hg–Te (2.83 Å) bonds per nm², for the two new faces together.", "The slab is bare and stoichiometric. A learned potential (PET-OMat) chose its cut and starting positions, from which r²SCAN+rVV10 relaxed it, with its middle held. A reconstruction may have been missed.", "The remaining notes are on the crystal's structure and ground state.", "The gap in r²SCAN+rVV10 is typically 20 to 30% too narrow, by our tests.", "With spin–orbit coupling a gap in r²SCAN+rVV10 is usually too narrow, so it needn't be nearer the real one than the gap without."], "values": {"surface_energy_J_per_m2": 0.5, "ionisation_energy_eV": 5.99, "electron_affinity_eV": 4.47, "ionisation_energy_hse06_eV": 6.22, "electron_affinity_hse06_eV": 4.25, "gap_at_face_eV": 1.13, "filled_surface_states_above_valence_top_eV": 0.39, "tensile_surface_stress_averaged_over_directions_N_per_m": 0.0, "outer_atoms_move_out_from_slab_middle_A": {"Te": 0.17}}, "structure": {"cell": {"a": 6.176, "c": 11.795}, "sites": [["Hg", "2a", 0, 0, 0], ["Al", "2b", 0, 0, 0.5], ["Al", "2c", 0, 0.5, 0.25], ["Te", "8g", 0.2243, 0.2465, 0.6386]], "relaxed_in": "r²SCAN+rVV10", "starting_structure": "a calculated one from the Materials Project", "slab": {"atoms": 42, "thickness_A": 18.5, "surface_cell": {"a": 6.18, "b": 11.8, "gamma": 90.0}}}, "ground_state": {"method": "r²SCAN+rVV10", "program": "dft", "energy_above_hull_meV_per_atom": 0, "magnetic_order": "none"}, "notes_on_the_results": {"notes": ["The values leave out spin–orbit coupling, which takes the crystal's gap from 1.53 to 1.27 eV, and can move both band edges."]}, "run_times": {"this_property": ["The learned potential PET-OMat, first guess at the structure, which DFT may not use (7 atoms): 13 s on 4 vCPUs (Intel Xeon).", "The learned potential PET-OMat, screening and relaxations of candidate slabs, 4 runs (at most 128 atoms): from 52 s (1 face) to 4.8 min (13 faces) on 16 vCPUs (AMD EPYC), summing to 8.6 min.", "r²SCAN+rVV10 single point, 11 runs: from 8 s (7 atoms, 60 k-points) to 8.5 min (14 atoms, 539 k-points) on 4 vCPUs, summing to 19 min.", "r²SCAN+rVV10 single point, 15 runs: from 11 s (14 atoms, 36 k-points) to 6.2 min (84 atoms, 32 k-points, cell with vacuum) on 16 vCPUs, summing to 26 min.", "r²SCAN+rVV10 single point (28 atoms, 72 k-points, cell with vacuum): 7 s on one H100 GPU.", "r²SCAN+rVV10 single point, 2 runs (7 atoms): 4 s (64 k-points) and 71 s (960 k-points) on 4 vCPUs.", "r²SCAN+rVV10 relaxation in a fixed cell, 7 runs (cell with vacuum): from 29 s (28 atoms, 6 k-points, 5 steps) to 6.5 min (84 atoms, 15 k-points, 8 steps) on 16 vCPUs (AMD EPYC), summing to 17 min.", "HSE06 single point with band energies (7 atoms, 4×4×4 k-mesh, bands at 2 k-points): 25 s on 16 vCPUs (AMD EPYC).", "r²SCAN+rVV10 single point with band energies, 2 runs (7 atoms, bands at 1 k-point): 3 s (32 k-points) and 7 s (4×4×4 k-mesh) on 4 vCPUs (AMD EPYC).", "r²SCAN+rVV10 single point with band energies, 2 runs (cell with vacuum): 69 s (42 atoms, 8 k-points, bands at 14 k-points) and 1.9 min (56 atoms, 16 k-points, bands at 20 k-points) on 16 vCPUs (AMD EPYC).", "HSE06 single point, 3 runs (cell with vacuum): from 47 s (28 atoms, 4 k-points) to 8.4 min (56 atoms, 6 k-points) on 16 vCPUs (AMD EPYC), summing to 11 min.", "Together these used 19 vCPU-hours and 7 s of an H100.", "These runs were for 6 cuts of its faces together."]}}